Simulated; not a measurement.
{"formula": "SrCu2O2", "space_group": "I4_1/amd", "property": "point defect", "of": {"defect": "Co on Cu's site"}, "method": {"name": "HSE06 supercell at one k-point, with the atoms held where r²SCAN left them after a search in PBEsol, and corrected for its size", "program": "VASP 6.6.1, with our DFT code for the band gap and the permittivities, and pydefect 0.10.1 for the correction", "known_error": "Twelve levels of V to Ni in five semiconductors, none an oxide or halide, lay 0.2 eV too near the valence band on average and up to 0.75."}, "notes": ["Charges from +4 to −4 were calculated, in a supercell of 50 atoms whose images lie 9.8 Å apart. There, at one mean-value k-point, away from Γ, VASP relaxed 39 defect structures with PBEsol, and then, with r²SCAN, the best at each charge that the defect held. A relaxation stops, often at its first step in the second functional, once it is predicted to gain under 4 meV more in the first or 8 meV in the second, and that gain is counted. One that runs out of steps may have up to 50 meV left. The size correction (after Kumagai and Oba) uses a static permittivity of 8.8 to 15.9 by axis.", "Only the nearest neighbours are listed, so longer bonds may be left out.", "The remaining notes are on the crystal's structure and ground state.", "r²SCAN binds monovalent Cu in oxides too weakly against divalent Cu and the metal, by about 0.1 eV for each Cu atom in our test against measurement. So it makes Cu₂O unstable against CuO and Cu, though the real one is stable.", "r²SCAN puts Cu's and Ag's filled d levels too high, so such a compound's gap is typically 0.8 to 1.5 eV too narrow, and can close."], "caution": "Some of these results are doubtful; see the notes after them.", "structure": {"origin_choice": 2, "cell": {"a": 5.459, "c": 9.795}, "sites": [["Sr", "4a", 0, 0.75, 0.125], ["Cu", "8d", 0, 0, 0.5], ["O", "8e", 0, 0.25, 0.1251]], "relaxed_in": "r²SCAN", "starting_structure": "a calculated one from the Materials Project"}, "values": {"host_band_gap_eV": 3.19, "stable_charges": null, "transition_levels": [{"charges": "+1/0", "above_valence_band_eV": null, "below_conduction_band_eV": null}]}, "ground_state": {"method": "r²SCAN", "program": "our DFT code", "energy_above_hull_meV_per_atom": 29, "magnetic_order": "none"}, "notes_on_the_results": {"notes": ["VASP then ran HSE06 on three of the defect's structures and on the perfect cell, with the atoms held. Those are the states that were stable in r²SCAN or might become so, and the hybrid hasn't tested any other charge. The valence-band top is the perfect cell's highest level, moved by r²SCAN's step from its k-point to the true top, and the gap of 3.2 eV is HSE06's by our DFT code.", "The study in r²SCAN has these doubts. At a charge of 0 the search missed a lower structure, that of the next charge, so its energy and levels aren't settled. That charge may be the lowest in mid-gap, so the energy there isn't settled. The hybrid ran only on its structures, so a level beside a charge of 0 isn't settled here either.", "As the Fermi level rises through the gap, the defect's charge seems to go from +1 to 0. (+1/0) isn't settled, and came out 1.03 eV above the valence-band top and 2.16 eV below the conduction-band bottom. No negative state was found to be stable in the gap (though the crossing (0/−1) lies only 0.17 eV inside the conduction band).", "Counting from the valence-band top, the study from r²SCAN's energies, in the same gap, has (+1/0) at 1.31 eV; (0/−1) at 2.92 eV. Not all of that study's levels are settled.", "At a charge of +1, with three unpaired electrons and 83% of the atoms' spin on one Co, it has 2 O at 1.80 Å, where Cu had 2 O at 1.83 Å. At a charge of 0, with two unpaired electrons and 91% of the atoms' spin on one Co, it has 2 O at 1.80 Å, where Cu had 2 O at 1.83 Å.", "At a charge of −4 at least one starting structure didn't settle, or rearranged the whole cell, and is left out. Where Co has a partly filled d or f shell, its levels are less sure, since its structures and spins are r²SCAN's, and a hybrid too can misplace such a shell.", "HSE06 often makes so wide a gap too narrow, by a few tenths of an eV or, in the widest, by over 2 eV, so levels may lie further from one edge or both than is given, and one just inside the true gap may be missed."]}, "run_times": {"this_property": ["Our DFT code, r²SCAN single point (10 atoms, 75 k-points): 5 s on 4 vCPUs (Intel Xeon Platinum 8488C).", "Our DFT code, HSE06 single point (10 atoms, 75 k-points): 12 s on 16 vCPUs (AMD EPYC).", "Our DFT code, r²SCAN single point with band energies (10 atoms, 147 k-points, bands at 4 k-points): 7 s on 4 vCPUs (AMD EPYC).", "Our DFT code, r²SCAN DFPT Γ-point phonons, permittivity and Born charges with their ground state (10 atoms, 5×5×5 k-mesh, further k-points of its own for the field's response): 24 s on 16 vCPUs (AMD EPYC).", "pydefect, finite-size charge corrections, 46 runs: 2 to 3 s each on 4 vCPUs, summing to 1.9 min.", "Its runs, timed or not, include those on the perfect crystal, and the semilocal search for the defect's structures."]}}